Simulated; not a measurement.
{"material": "Au₃Cu on AlN(000-1)", "family": "contacts to nitride semiconductors", "design": {"semiconductor": "AlN", "face": "(000-1)", "contact": "Au3Cu"}, "name": "Au₃Cu on AlN(000-1)", "semiconductor": "AlN", "semiconductor_face": "(000-1)", "contact": "Au3Cu", "contact_structure": "relaxed from COD 1510492", "contact_space_group": "Pm-3m", "spin": "none, so any magnetic order is left out", "terminating_element": null, "segregated_element": null, "method": "Periodic cells of alternating semiconductor and contact, each with two interfaces and its own orientation of the contact, which takes the strain. The learned potential PET-MAD chose each cell's endings and arrangement. Our DFT code then relaxed all but the semiconductor's middle in r²SCAN (PAW, 480 eV). A barrier joins r²SCAN's Fermi level to the bulk's HSE06 band edges through the electrostatic potential in that middle, with spin–orbit coupling in the valence edge. It is the named face's, and the interface energy is the mean of that face's and the opposite one's. The interface energy is against the bulk semiconductor and the strained contact, whose strain energy is the learned potential's, at the chemical potentials given, which are in the middle of any range that is left free, and against the pure element for any added atoms. That with no reservoir has each cell at the potentials that favour it least, of those that the two crystals allow. A relaxation has settled once its forces are under 0.12 eV/Å and the next step promises under 0.03 eV, or once they are under 0.35 eV/Å and two steps have gained under 0.03 eV.", "check_against_measurements": {"summary": "This method failed its comparison with measurements on such contacts. Against published electron barriers of 13 contacts on GaN and AlN, it was 1.16 eV off (root mean square), though studies of n-type and p-type layers differ by more than that among themselves. Within one study, the difference between two contacts was 1.00 eV off, which is worse than the 0.42 eV of predicting none. AlGaN₂, BN, most compounds and interface energies are unchecked. That comparison came before the search was made to favour stoichiometric faces, and a rerun of most of its cases was still worse than predicting none. The calculated gaps of GaN and AlN are 3.15 and 5.61 eV, against a measured 3.43 (Liu et al., MRS Proceedings) and 6.02 (Physical Review B 82, 075208, 2010). So these values are this method's, and aren't known to be a real contact's.", "properties": {}}, "notes": ["on this polar face the barrier is rough, as the potential's slope in the semiconductor's middle is followed in a straight line to the face", "every interface is clean and at 0 K; the search lets the outer 3 to 4 Å of each crystal mix, which for a reactive metal can take up most or all of the contact, as that may be only 11 Å thick", "the search is short and can miss the lowest arrangement, and the barriers have no image lowering or band bending", "the k-mesh is shifted to leave out the zone's centre, so states at a band's very edge aren't sampled; a negative barrier means that the Fermi level lies in the band, and its size is rough", "VASP supplied the band edges' small steps from the k-mesh to the true extrema, and the spin–orbit shift", "in choosing the cells, any more or less N than a stoichiometric face has was priced at whichever end of the semiconductor's range of chemical potentials favours it least", "the search could add or remove outer atoms, so the element that meets the contact needn't be the one that usually ends this face"], "electron_barrier_eV": 4.54, "hole_barrier_eV": 1.07, "hse06_band_gap_eV": 5.61, "interface_energy_J_per_m2": 1.7, "interface_energy_with_no_reservoir_J_per_m2": 1.71, "values_are": "means over the cells", "cells_without_a_result": 0, "barrier_standard_error_eV": 0.16, "barrier_standard_error_is": "from the 0.27 eV by which such a contact's cells usually scatter", "chemical_potentials_against_the_elements_eV": {"Al": -1.63, "N": -1.63, "Au": -0.01, "Cu": -0.05}, "cells": [{"contact_face": "(100)", "contact_strains_percent": [-1.4, -5.1], "area_angstrom2": 75.2, "formula": "Al81Au60Cu19N81", "electron_barrier_eV": 4.66, "hole_barrier_eV": 0.95, "interface_energy_J_per_m2": 1.69, "rough_electron_barrier_at_the_opposite_face_eV": 2.51, "k_mesh": [6, 2, 1], "largest_force_eV_per_angstrom": 0.1, "relaxation_settled": true, "thickest_mixed_layer_angstrom": 0.0, "contact_atoms": 79, "contact_atoms_over_3.6_angstrom_from_the_semiconductors": 60, "structure_from_the_learned_potential": {"lattice_angstrom": [[4.659, 2.69, 0.0], [-9.318, 10.759, 0.0], [-2.865, -0.084, 39.966]], "species": ["Cu", "Cu", "Cu", "Cu", "Cu", "Au", "Au", "Au", "Au", "Au", "Au", "Au", "Au", "Au", "Au", "Au", "Au", "Au", "Au", "Au", "Al", "Al", "Al", "Al", "Al", "Al", "Al", "Al", "Al", "N", "N", "N", "N", "N", "N", "N", "N", "N", "Al", "Al", "Al", "Al", "Al", "Al", "Al", "Al", "Al", "N", "N", "N", "N", "N", "N", "N", "N", "N", "Al", "Al", "Al", "Al", "Al", "Al", "Al", "Al", "Al", "N", "N", "N", "N", "N", "N", "N", "N", "N", "Al", "Al", "Al", "Al", "Al", "Al", "Al", "Al", "Al", "N", "N", "N", "N", "N", "N", "N", "N", "N", "Al", "Al", "Al", "Al", "Al", "Al", "Al", "Al", "Al", "N", "N", "N", "N", "N", "N", "N", "N", "N", "Al", "Al", "Al", "Al", "Al", "Al", "Al", "Al", "Al", "N", "N", "N", "N", "N", "N", "N", "N", "N", "Al", "Al", "Al", "Al", "Al", "Al", "Al", "Al", "Al", "N", "N", "N", "N", "N", "N", "N", "N", "N", "Al", "Al", "Al", "Al", "Al", "Al", "Al", "Al", "Al", "N", "N", "N", "N", "N", "N", "N", "N", "N", "Al", "Al", "Al", "Al", "Al", "Al", "Al", "Al", "Al", "N", "N", "N", "N", "N", "N", "N", "N", "N", "Cu", "Cu", "Cu", "Cu", "Au", "Au", "Au", "Au", "Au", "Au", "Au", "Au", "Au", "Au", "Au", "Au", "Au", "Au", "Au", "Cu", "Au", "Cu", "Au", "Cu", "Au", "Cu", "Au", "Cu", "Au", "Au", "Au", "Au", "Au", "Au", "Au", "Au", "Au", "Au", "Au", "Cu", "Au", "Cu", "Au", "Cu", "Au", "Cu", "Au", "Cu", "Au", "Au", "Au", "Au", "Au", "Au", "Au", "Au", "Au", "Au", "Au"], "cartesian_positions_angstrom": [[-0.164, 3.592, -14.945], [-2.981, 8.422, -14.945], [-6.712, 9.496, -14.945], [3.534, 2.499, -14.936], [-3.923, 4.651, -14.929], [1.192, 1.15, -14.932], [-4.381, 10.842, -14.929], [-1.606, 5.983, -14.926], [-5.303, 7.079, -14.925], [2.182, 4.946, -14.917], [0.3, 5.469, -12.789], [1.703, 3.054, -12.786], [-1.137, 7.873, -12.778], [-6.268, 11.358, -12.766], [-2.499, 10.316, -12.748], [-4.825, 8.966, -12.731], [-8.604, 10.025, -12.72], [-3.462, 6.527, -12.692], [-0.625, 1.716, -12.671], [-2.028, 4.13, -12.655], [-1.54, 2.698, -10.298], [-3.09, 5.384, -10.292], [0.011, 0.006, -10.281], [-4.652, 8.073, -10.272], [-3.1, 10.755, -10.254], [-6.213, 10.766, -10.245], [-1.55, 8.06, -10.234], [1.545, 2.691, -10.234], [-0.005, 5.375, -10.228], [3.11, 3.586, -9.682], [-4.655, 6.279, -9.68], [-3.102, 3.588, -9.68], [-4.652, 11.654, -9.678], [-6.211, 8.97, -9.676], [-3.102, 8.96, -9.67], [1.551, 0.9, -9.666], [-1.552, 6.272, -9.659], [-0.002, 3.586, -9.659], [-4.655, 6.276, -7.745], [-3.103, 3.587, -7.746], [3.108, 3.589, -7.747], [-6.211, 8.966, -7.743], [-4.658, 11.658, -7.744], [-3.107, 8.965, -7.74], [1.551, 0.897, -7.74], [-1.555, 6.274, -7.736], [-0.003, 3.585, -7.736], [-6.211, 10.759, -7.183], [-9.319, 10.759, -7.18], [-3.106, 10.759, -7.183], [-4.66, 8.068, -7.181], [-1.551, 8.07, -7.182], [1.555, 2.69, -7.181], [-3.108, 5.378, -7.178], [-1.555, 2.688, -7.178], [0.002, 5.38, -7.18], [-6.21, 10.759, -5.264], [-4.658, 8.068, -5.263], [-3.106, 10.759, -5.264], [-3.106, 5.378, -5.262], [-1.552, 8.07, -5.264], [-1.553, 2.689, -5.262], [0.002, 5.38, -5.263], [-0.0, 0.0, -5.263], [1.554, 2.69, -5.264], [1.554, 0.896, -4.691], [-6.212, 8.965, -4.691], [-4.659, 11.656, -4.69], [-4.659, 6.276, -4.689], [-3.106, 8.965, -4.691], [-3.106, 3.586, -4.688], [-1.553, 6.276, -4.69], [3.106, 3.585, -4.688], [0.0, 3.586, -4.69], [1.553, 0.897, -2.781], [-6.212, 8.966, -2.781], [-4.659, 11.656, -2.781], [-4.659, 6.276, -2.781], [-3.106, 8.966, -2.781], [-3.106, 3.586, -2.781], [-1.553, 6.276, -2.781], [3.106, 3.586, -2.781], [0.0, 3.586, -2.781], [-6.212, 10.759, -2.193], [-4.659, 8.069, -2.193], [-3.106, 10.759, -2.193], [-3.106, 5.38, -2.193], [-1.553, 8.069, -2.193], [-1.553, 2.69, -2.193], [0.0, 5.38, -2.193], [0.0, 0.0, -2.193], [1.553, 2.69, -2.193], [-6.212, 10.759, -0.294], [-4.659, 8.069, -0.294], [-3.106, 10.759, -0.294], [-3.106, 5.38, -0.294], [-1.553, 8.069, -0.294], [-1.553, 2.69, -0.294], [0.0, 5.38, -0.294], [0.0, 0.0, -0.294], [1.553, 2.69, -0.294], [1.553, 0.897, 0.294], [-6.212, 8.966, 0.294], [-4.659, 11.656, 0.294], [-4.659, 6.276, 0.294], [-3.106, 8.966, 0.294], [-3.106, 3.586, 0.294], [-1.553, 6.276, 0.294], [3.106, 3.586, 0.294], [0.0, 3.586, 0.294], [1.553, 0.897, 2.193], [-6.212, 8.966, 2.193], [-4.659, 11.656, 2.193], [-4.659, 6.276, 2.193], [-3.106, 8.966, 2.193], [-3.106, 3.586, 2.193], [-1.553, 6.276, 2.193], [3.106, 3.586, 2.193], [0.0, 3.586, 2.193], [-6.212, 10.759, 2.781], [-4.659, 8.069, 2.781], [-3.106, 10.759, 2.781], [-3.106, 5.38, 2.781], [-1.553, 8.069, 2.781], [-1.553, 2.69, 2.781], [0.0, 5.38, 2.781], [0.0, 0.0, 2.781], [1.553, 2.69, 2.781], [-6.21, 10.758, 4.688], [-4.657, 8.068, 4.692], [-3.104, 10.756, 4.689], [-3.106, 5.38, 4.693], [-1.552, 8.07, 4.69], [-1.553, 2.691, 4.689], [0.0, 5.382, 4.69], [0.002, 0.0, 4.688], [1.554, 2.69, 4.687], [1.555, 0.897, 5.265], [-6.21, 8.963, 5.265], [-4.656, 11.655, 5.259], [-4.661, 6.275, 5.273], [-3.105, 8.964, 5.274], [-3.106, 3.587, 5.27], [-1.554, 6.278, 5.269], [3.106, 3.586, 5.262], [0.0, 3.588, 5.262], [-4.656, 11.656, 7.166], [0.002, 3.588, 7.17], [-6.208, 8.964, 7.176], [3.105, 3.586, 7.172], [-1.553, 6.281, 7.181], [1.556, 0.898, 7.179], [1.553, 6.277, 7.185], [-4.662, 6.274, 7.189], [-3.105, 8.965, 7.191], [-4.661, 13.447, 7.736], [-6.203, 10.757, 7.736], [-1.547, 2.689, 7.742], [-3.104, 5.383, 7.751], [-0.004, 5.378, 7.747], [-3.106, 10.765, 7.746], [1.551, 2.693, 7.748], [-4.66, 8.066, 7.759], [-1.556, 8.068, 7.776], [-4.663, 13.435, 9.652], [-6.189, 10.751, 9.652], [-1.534, 2.689, 9.661], [-3.092, 5.384, 9.67], [-0.008, 5.37, 9.668], [-3.107, 10.778, 9.667], [1.546, 2.696, 9.672], [-4.667, 8.069, 9.684], [-1.555, 8.058, 9.713], [-7.757, 11.644, 10.113], [1.558, 6.269, 10.122], [3.109, 3.584, 10.154], [-3.114, 8.98, 10.171], [-4.652, 6.27, 10.179], [-6.211, 8.966, 10.193], [-4.662, 11.663, 10.202], [0.002, 3.584, 10.21], [-1.548, 6.267, 10.224], [-0.028, 3.668, 12.118], [-6.257, 9.024, 12.105], [-1.493, 6.113, 12.127], [-4.71, 11.75, 12.14], [-7.664, 11.47, 12.235], [1.575, 6.213, 12.275], [-3.366, 9.335, 12.294], [3.104, 3.572, 12.317], [-4.553, 6.187, 12.328], [-3.063, 11.559, 14.301], [-5.392, 10.223, 14.305], [-1.182, 2.949, 14.396], [-0.286, 6.74, 14.404], [1.136, 4.293, 14.408], [-2.604, 5.399, 14.415], [-1.663, 9.155, 14.528], [2.539, 1.875, 14.553], [0.199, 0.515, 14.551], [-4.002, 7.81, 14.56], [-5.853, 8.346, 16.583], [-3.547, 9.741, 16.567], [-2.118, 7.246, 16.56], [-4.448, 5.889, 16.594], [0.661, 2.44, 16.553], [2.986, 3.795, 16.591], [-4.916, 12.096, 16.594], [-7.209, 10.688, 16.552], [1.602, 6.187, 16.558], [-0.728, 4.84, 16.529], [-5.382, 10.219, 18.699], [-3.984, 7.8, 18.685], [-1.658, 9.142, 18.692], [-0.26, 6.716, 18.685], [1.135, 4.305, 18.682], [2.535, 1.878, 18.678], [0.213, 0.537, 18.676], [-3.052, 11.564, 18.7], [-2.585, 5.374, 18.68], [-1.19, 2.962, 18.683], [-5.847, 8.334, 20.808], [-3.521, 9.679, 20.806], [-2.119, 7.26, 20.804], [-4.441, 5.912, 20.801], [0.675, 2.422, 20.798], [3.006, 3.768, 20.794], [-4.918, 12.105, 20.803], [-7.247, 10.758, 20.801], [1.607, 6.185, 20.802], [-0.728, 4.839, 20.799], [-5.38, 10.22, 22.922], [-3.985, 7.794, 22.925], [-1.655, 9.14, 22.913], [-0.254, 6.722, 22.911], [1.145, 4.306, 22.908], [2.534, 1.88, 22.91], [0.206, 0.534, 22.916], [-3.051, 11.563, 22.919], [-2.58, 5.378, 22.932], [-1.182, 2.959, 22.927]]}, "structure_relaxed_in_r2scan": {"lattice_angstrom": [[4.659, 2.69, 0.0], [-9.318, 10.759, 0.0], [-2.873, -0.087, 39.861]], "species": ["Cu", "Cu", "Cu", "Cu", "Cu", "Au", "Au", "Au", "Au", "Au", "Au", "Au", "Au", "Au", "Au", "Au", "Au", "Au", "Au", "Au", "Al", "Al", "Al", "Al", "Al", "Al", "Al", "Al", "Al", "N", "N", "N", "N", "N", "N", "N", "N", "N", "Al", "Al", "Al", "Al", "Al", "Al", "Al", "Al", "Al", "N", "N", "N", "N", "N", "N", "N", "N", "N", "Al", "Al", "Al", "Al", "Al", "Al", "Al", "Al", "Al", "N", "N", "N", "N", "N", "N", "N", "N", "N", "Al", "Al", "Al", "Al", "Al", "Al", "Al", "Al", "Al", "N", "N", "N", "N", "N", "N", "N", "N", "N", "Al", "Al", "Al", "Al", "Al", "Al", "Al", "Al", "Al", "N", "N", "N", "N", "N", "N", "N", "N", "N", "Al", "Al", "Al", "Al", "Al", "Al", "Al", "Al", "Al", "N", "N", "N", "N", "N", "N", "N", "N", "N", "Al", "Al", "Al", "Al", "Al", "Al", "Al", "Al", "Al", "N", "N", "N", "N", "N", "N", "N", "N", "N", "Al", "Al", "Al", "Al", "Al", "Al", "Al", "Al", "Al", "N", "N", "N", "N", "N", "N", "N", "N", "N", "Al", "Al", "Al", "Al", "Al", "Al", "Al", "Al", "Al", "N", "N", "N", "N", "N", "N", "N", "N", "N", "Cu", "Cu", "Cu", "Cu", "Au", "Au", "Au", "Au", "Au", "Au", "Au", "Au", "Au", "Au", "Au", "Au", "Au", "Au", "Au", "Cu", "Au", "Cu", "Au", "Cu", "Au", "Cu", "Au", "Cu", "Au", "Au", "Au", "Au", "Au", "Au", "Au", "Au", "Au", "Au", "Au", "Cu", "Au", "Cu", "Au", "Cu", "Au", "Cu", "Au", "Cu", "Au", "Au", "Au", "Au", "Au", "Au", "Au", "Au", "Au", "Au", "Au"], "cartesian_positions_angstrom": [[-0.152, 3.599, -14.929], [-2.968, 8.425, -14.929], [-6.706, 9.502, -14.924], [3.537, 2.497, -14.915], [-3.922, 4.648, -14.903], [1.191, 1.157, -14.889], [-4.369, 10.838, -14.885], [-1.605, 5.98, -14.882], [-5.294, 7.088, -14.882], [2.195, 4.95, -14.872], [0.301, 5.473, -12.775], [1.713, 3.047, -12.775], [-1.148, 7.889, -12.767], [-6.264, 11.336, -12.752], [-2.489, 10.344, -12.73], [-4.795, 8.959, -12.712], [-8.615, 10.035, -12.7], [-3.457, 6.516, -12.666], [-0.623, 1.722, -12.636], [-2.023, 4.126, -12.625], [-1.543, 2.697, -10.304], [-3.096, 5.382, -10.303], [0.005, 0.006, -10.297], [-4.657, 8.074, -10.285], [-3.102, 10.754, -10.273], [-6.217, 10.763, -10.265], [-1.556, 8.061, -10.259], [1.542, 2.69, -10.257], [-0.008, 5.374, -10.252], [3.103, 3.584, -9.673], [-4.662, 6.278, -9.674], [-3.11, 3.584, -9.672], [-4.656, 11.651, -9.674], [-6.216, 8.971, -9.667], [-3.104, 8.959, -9.664], [1.548, 0.901, -9.664], [-1.554, 6.271, -9.661], [-0.003, 3.587, -9.657], [-4.658, 6.276, -7.761], [-3.105, 3.586, -7.76], [3.106, 3.587, -7.76], [-6.212, 8.966, -7.757], [-4.659, 11.656, -7.76], [-3.107, 8.964, -7.755], [1.55, 0.897, -7.756], [-1.555, 6.274, -7.754], [-0.003, 3.585, -7.752], [-6.212, 10.76, -7.178], [-9.319, 10.758, -7.177], [-3.107, 10.759, -7.177], [-4.66, 8.068, -7.176], [-1.552, 8.069, -7.177], [1.553, 2.69, -7.176], [-3.108, 5.378, -7.176], [-1.555, 2.688, -7.174], [0.0, 5.38, -7.175], [-6.212, 10.759, -5.269], [-4.66, 8.069, -5.268], [-3.106, 10.759, -5.268], [-3.107, 5.379, -5.268], [-1.553, 8.069, -5.268], [-1.554, 2.689, -5.267], [-0.0, 5.38, -5.267], [-0.001, -0.001, -5.269], [1.553, 2.69, -5.268], [1.552, 0.896, -4.69], [-6.212, 8.966, -4.69], [-4.659, 11.655, -4.69], [-4.659, 6.276, -4.689], [-3.106, 8.966, -4.69], [-3.106, 3.586, -4.689], [-1.554, 6.276, -4.69], [3.106, 3.586, -4.689], [-0.0, 3.586, -4.69], [1.553, 0.897, -2.781], [-6.212, 8.966, -2.781], [-4.659, 11.656, -2.781], [-4.659, 6.276, -2.781], [-3.106, 8.966, -2.781], [-3.106, 3.586, -2.781], [-1.553, 6.276, -2.781], [3.106, 3.586, -2.781], [0.0, 3.586, -2.781], [-6.212, 10.759, -2.193], [-4.659, 8.069, -2.193], [-3.106, 10.759, -2.193], [-3.106, 5.38, -2.193], [-1.553, 8.069, -2.193], [-1.553, 2.69, -2.193], [0.0, 5.38, -2.193], [0.0, 0.0, -2.193], [1.553, 2.69, -2.193], [-6.212, 10.759, -0.294], [-4.659, 8.069, -0.294], [-3.106, 10.759, -0.294], [-3.106, 5.38, -0.294], [-1.553, 8.069, -0.294], [-1.553, 2.69, -0.294], [0.0, 5.38, -0.294], [0.0, 0.0, -0.294], [1.553, 2.69, -0.294], [1.553, 0.897, 0.294], [-6.212, 8.966, 0.294], [-4.659, 11.656, 0.294], [-4.659, 6.276, 0.294], [-3.106, 8.966, 0.294], [-3.106, 3.586, 0.294], [-1.553, 6.276, 0.294], [3.106, 3.586, 0.294], [0.0, 3.586, 0.294], [1.553, 0.897, 2.193], [-6.212, 8.966, 2.193], [-4.659, 11.656, 2.193], [-4.659, 6.276, 2.193], [-3.106, 8.966, 2.193], [-3.106, 3.586, 2.193], [-1.553, 6.276, 2.193], [3.106, 3.586, 2.193], [0.0, 3.586, 2.193], [-6.212, 10.759, 2.781], [-4.659, 8.069, 2.781], [-3.106, 10.759, 2.781], [-3.106, 5.38, 2.781], [-1.553, 8.069, 2.781], [-1.553, 2.69, 2.781], [0.0, 5.38, 2.781], [0.0, 0.0, 2.781], [1.553, 2.69, 2.781], [-6.21, 10.758, 4.693], [-4.657, 8.066, 4.695], [-3.103, 10.756, 4.693], [-3.106, 5.379, 4.696], [-1.553, 8.068, 4.693], [-1.553, 2.69, 4.693], [0.0, 5.38, 4.695], [0.001, 0.0, 4.692], [1.554, 2.688, 4.691], [1.554, 0.896, 5.266], [-6.209, 8.963, 5.265], [-4.656, 11.655, 5.26], [-4.66, 6.273, 5.272], [-3.104, 8.963, 5.272], [-3.105, 3.586, 5.27], [-1.553, 6.278, 5.271], [3.106, 3.586, 5.264], [0.001, 3.585, 5.266], [-4.655, 11.654, 7.17], [0.002, 3.584, 7.179], [-6.207, 8.961, 7.178], [3.106, 3.584, 7.175], [-1.553, 6.278, 7.186], [1.558, 0.895, 7.18], [1.555, 6.274, 7.186], [-4.66, 6.271, 7.188], [-3.103, 8.963, 7.189], [-4.659, 13.447, 7.743], [-6.203, 10.755, 7.741], [-1.548, 2.684, 7.752], [-3.105, 5.379, 7.758], [-0.001, 5.376, 7.752], [-3.105, 10.761, 7.749], [1.554, 2.688, 7.758], [-4.656, 8.063, 7.758], [-1.554, 8.068, 7.779], [-4.659, 13.434, 9.658], [-6.188, 10.746, 9.658], [-1.535, 2.688, 9.672], [-3.092, 5.382, 9.676], [-0.007, 5.369, 9.672], [-3.106, 10.778, 9.668], [1.547, 2.691, 9.682], [-4.666, 8.068, 9.679], [-1.555, 8.057, 9.714], [-7.754, 11.64, 10.143], [1.558, 6.268, 10.149], [3.111, 3.581, 10.184], [-3.113, 8.979, 10.189], [-4.651, 6.27, 10.197], [-6.207, 8.962, 10.2], [-4.66, 11.66, 10.213], [0.004, 3.583, 10.221], [-1.547, 6.267, 10.232], [-0.055, 3.69, 12.134], [-6.236, 8.942, 12.124], [-1.471, 6.09, 12.14], [-4.728, 11.79, 12.156], [-7.611, 11.402, 12.248], [1.578, 6.205, 12.281], [-3.387, 9.326, 12.281], [3.135, 3.518, 12.322], [-4.559, 6.242, 12.322], [-3.068, 11.577, 14.289], [-5.395, 10.234, 14.274], [-1.188, 2.962, 14.388], [-0.288, 6.748, 14.389], [1.134, 4.304, 14.395], [-2.608, 5.403, 14.401], [-1.668, 9.168, 14.494], [2.541, 1.887, 14.551], [0.199, 0.537, 14.544], [-4.003, 7.821, 14.552], [-5.849, 8.342, 16.555], [-3.552, 9.76, 16.536], [-2.124, 7.251, 16.527], [-4.452, 5.883, 16.562], [0.658, 2.446, 16.531], [2.976, 3.812, 16.572], [-4.921, 12.108, 16.571], [-7.206, 10.685, 16.531], [1.598, 6.193, 16.542], [-0.729, 4.846, 16.514], [-5.382, 10.221, 18.671], [-3.985, 7.803, 18.637], [-1.661, 9.145, 18.65], [-0.264, 6.722, 18.657], [1.132, 4.308, 18.659], [2.535, 1.881, 18.642], [0.212, 0.54, 18.638], [-3.053, 11.567, 18.675], [-2.589, 5.38, 18.646], [-1.192, 2.967, 18.657], [-5.85, 8.333, 20.774], [-3.52, 9.672, 20.765], [-2.117, 7.263, 20.768], [-4.442, 5.922, 20.759], [0.674, 2.425, 20.768], [3.012, 3.762, 20.755], [-4.919, 12.105, 20.769], [-7.252, 10.765, 20.763], [1.605, 6.185, 20.776], [-0.732, 4.841, 20.76], [-5.38, 10.22, 22.872], [-3.987, 7.794, 22.884], [-1.656, 9.138, 22.868], [-0.253, 6.724, 22.868], [1.144, 4.307, 22.861], [2.534, 1.88, 22.873], [0.204, 0.535, 22.876], [-3.051, 11.563, 22.872], [-2.582, 5.38, 22.887], [-1.184, 2.961, 22.882]]}}, {"contact_face": "(110)", "contact_strains_percent": [3.3, -5.1], "area_angstrom2": 66.8, "formula": "Al72Au41Cu16N72", "electron_barrier_eV": 4.26, "hole_barrier_eV": 1.35, "interface_energy_J_per_m2": 1.91, "rough_electron_barrier_at_the_opposite_face_eV": 2.21, "k_mesh": [6, 2, 1], "largest_force_eV_per_angstrom": 0.094, "relaxation_settled": true, "thickest_mixed_layer_angstrom": 0.0, "contact_atoms": 57, "contact_atoms_over_3.6_angstrom_from_the_semiconductors": 40, "structure_from_the_learned_potential": {"lattice_angstrom": [[4.659, 2.69, 0.0], [-6.212, 10.759, 0.0], [4.046, -3.323, 36.665]], "species": ["Au", "Au", "Au", "Au", "Au", "Cu", "Au", "Cu", "Cu", "Au", "Cu", "Au", "Au", "Au", "Au", "Au", "Au", "Au", "Au", "Al", "Al", "Al", "Al", "Al", "Al", "Al", "Al", "N", "N", "N", "N", "N", "N", "N", "N", "Al", "Al", "Al", "Al", "Al", "Al", "Al", "Al", "N", "N", "N", "N", "N", "N", "N", "N", "Al", "Al", "Al", "Al", "Al", "Al", "Al", "Al", "N", "N", "N", "N", "N", "N", "N", "N", "Al", "Al", "Al", "Al", "Al", "Al", "Al", "Al", "N", "N", "N", "N", "N", "N", "N", "N", "Al", "Al", "Al", "Al", "Al", "Al", "Al", "Al", "N", "N", "N", "N", "N", "N", "N", "N", "Al", "Al", "Al", "Al", "Al", "Al", "Al", "Al", "N", "N", "N", "N", "N", "N", "N", "N", "Al", "Al", "Al", "Al", "Al", "Al", "Al", "Al", "N", "N", "N", "N", "N", "N", "N", "N", "Al", "Al", "Al", "Al", "Al", "Al", "Al", "Al", "N", "N", "N", "N", "N", "N", "N", "N", "Al", "Al", "Al", "Al", "Al", "Al", "Al", "Al", "N", "N", "N", "N", "N", "N", "N", "N", "Cu", "Cu", "Cu", "Au", "Au", "Au", "Au", "Au", "Au", "Au", "Au", "Cu", "Cu", "Cu", "Au", "Au", "Au", "Au", "Au", "Au", "Cu", "Cu", "Cu", "Au", "Au", "Au", "Au", "Au", "Au", "Au", "Au", "Au", "Cu", "Cu", "Cu", "Au", "Au", "Au"], "cartesian_positions_angstrom": [[-2.752, 4.717, -15.742], [-0.276, 10.968, -15.546], [1.608, 2.555, -15.584], [-0.525, 6.25, -15.613], [-0.751, 1.206, -15.538], [-2.258, 8.468, -14.97], [-3.032, 10.901, -14.905], [1.723, 5.077, -14.603], [-0.57, 3.778, -14.552], [0.143, 8.627, -14.035], [1.097, 0.732, -13.545], [-4.454, 9.09, -12.751], [-0.091, 5.783, -12.764], [-2.441, 4.432, -12.676], [1.328, 3.205, -12.732], [-1.063, 1.959, -12.68], [-2.444, 12.621, -12.63], [-2.446, 7.202, -12.587], [-1.806, 9.902, -12.51], [-0.025, 10.768, -10.285], [-3.08, 10.736, -10.284], [-1.582, 13.429, -10.274], [-3.066, 5.382, -10.276], [-1.582, 8.088, -10.258], [1.56, 2.698, -10.248], [0.004, 5.4, -10.219], [-1.54, 2.691, -10.229], [-4.661, 11.636, -9.747], [0.013, 8.954, -9.73], [0.004, 3.599, -9.664], [1.569, 6.278, -9.658], [-3.134, 8.961, -9.644], [-1.561, 11.654, -9.637], [3.11, 3.588, -9.642], [-1.544, 6.295, -9.642], [-4.659, 11.646, -7.773], [0.002, 8.966, -7.766], [-3.116, 8.966, -7.731], [-1.556, 11.652, -7.729], [1.557, 6.281, -7.729], [0.001, 3.589, -7.732], [-1.553, 6.285, -7.726], [3.109, 3.584, -7.726], [1.552, 2.677, -7.193], [-1.549, 8.08, -7.182], [-3.109, 5.384, -7.181], [-3.116, 10.761, -7.179], [-6.204, 10.76, -7.181], [-0.004, 10.748, -7.177], [-1.551, 2.691, -7.174], [0.002, 5.381, -7.174], [-4.66, 8.064, -5.262], [-3.11, 10.761, -5.263], [1.55, 8.072, -5.262], [-1.55, 8.074, -5.264], [3.107, 5.38, -5.258], [0.002, 5.381, -5.258], [0.004, 0.0, -5.264], [1.553, 2.683, -5.268], [-1.554, 11.655, -4.692], [1.551, 0.896, -4.686], [0.0, 8.964, -4.684], [-3.107, 8.966, -4.692], [1.554, 6.278, -4.689], [-1.554, 6.278, -4.692], [3.104, 3.584, -4.694], [0.003, 3.585, -4.691], [-1.553, 11.656, -2.781], [1.553, 0.897, -2.781], [0.0, 8.966, -2.781], [-3.106, 8.966, -2.781], [1.553, 6.276, -2.781], [-1.553, 6.276, -2.781], [3.106, 3.586, -2.781], [0.0, 3.586, -2.781], [-4.659, 8.069, -2.193], [-3.106, 10.759, -2.193], [1.553, 8.069, -2.193], [-1.553, 8.069, -2.193], [3.106, 5.38, -2.193], [0.0, 5.38, -2.193], [0.0, 0.0, -2.193], [1.553, 2.69, -2.193], [-4.659, 8.069, -0.294], [-3.106, 10.759, -0.294], [1.553, 8.069, -0.294], [-1.553, 8.069, -0.294], [3.106, 5.38, -0.294], [0.0, 5.38, -0.294], [0.0, 0.0, -0.294], [1.553, 2.69, -0.294], [-1.553, 11.656, 0.294], [1.553, 0.897, 0.294], [0.0, 8.966, 0.294], [-3.106, 8.966, 0.294], [1.553, 6.276, 0.294], [-1.553, 6.276, 0.294], [3.106, 3.586, 0.294], [0.0, 3.586, 0.294], [-1.553, 11.656, 2.193], [1.553, 0.897, 2.193], [0.0, 8.966, 2.193], [-3.106, 8.966, 2.193], [1.553, 6.276, 2.193], [-1.553, 6.276, 2.193], [3.106, 3.586, 2.193], [0.0, 3.586, 2.193], [-4.659, 8.069, 2.781], [-3.106, 10.759, 2.781], [1.553, 8.069, 2.781], [-1.553, 8.069, 2.781], [3.106, 5.38, 2.781], [0.0, 5.38, 2.781], [0.0, 0.0, 2.781], [1.553, 2.69, 2.781], [-4.656, 8.067, 4.693], [-3.1, 10.757, 4.684], [1.553, 8.071, 4.687], [-1.55, 8.067, 4.688], [3.105, 5.383, 4.686], [-0.002, 5.381, 4.69], [0.003, -0.002, 4.686], [1.552, 2.691, 4.683], [-1.551, 11.654, 5.267], [1.559, 0.896, 5.256], [0.0, 8.961, 5.276], [-3.1, 8.964, 5.27], [1.551, 6.28, 5.268], [-1.556, 6.276, 5.279], [3.106, 3.588, 5.254], [-0.001, 3.588, 5.268], [3.103, 3.589, 7.154], [1.563, 0.898, 7.16], [-3.093, 8.964, 7.18], [-0.0, 8.957, 7.189], [1.546, 6.285, 7.175], [-1.551, 11.654, 7.177], [-1.556, 6.276, 7.194], [-0.002, 3.588, 7.179], [0.003, 0.012, 7.714], [-4.649, 8.066, 7.732], [0.003, 5.383, 7.754], [1.558, 2.689, 7.736], [3.093, 5.378, 7.734], [-3.107, 10.755, 7.756], [1.551, 8.07, 7.785], [-1.55, 8.062, 7.788], [-6.207, 10.765, 9.612], [-4.654, 8.078, 9.632], [0.002, 5.371, 9.669], [3.094, 5.374, 9.64], [1.551, 2.69, 9.651], [1.557, 8.074, 9.717], [-1.545, 8.044, 9.725], [-3.096, 10.762, 9.686], [-1.542, 11.67, 10.11], [-0.007, 3.574, 10.131], [3.112, 3.577, 10.156], [-0.004, 8.988, 10.205], [-1.539, 6.25, 10.248], [-3.102, 8.96, 10.198], [1.549, 0.901, 10.174], [1.552, 6.271, 10.21], [-1.244, 11.966, 11.96], [-0.335, 3.292, 11.976], [-1.348, 5.659, 12.086], [-0.263, 9.493, 12.317], [3.292, 3.356, 12.329], [1.418, 1.085, 12.36], [-3.09, 8.885, 12.391], [1.571, 6.324, 12.422], [-2.644, 11.141, 13.957], [1.151, 3.927, 13.928], [-0.798, 7.36, 13.869], [-3.054, 6.003, 13.934], [-1.146, 2.606, 14.135], [-5.007, 9.773, 14.125], [3.525, 2.841, 15.172], [1.191, 1.468, 15.172], [1.372, 6.359, 15.322], [-0.961, 5.011, 15.288], [-0.521, 9.899, 15.156], [-2.883, 8.574, 15.228], [1.275, 3.92, 16.739], [-0.763, 7.464, 16.785], [-2.806, 11.057, 16.689], [-1.062, 2.581, 16.826], [-3.096, 6.118, 16.771], [-5.147, 9.711, 16.746], [1.207, 1.449, 18.044], [3.524, 2.808, 18.108], [-0.922, 5.032, 18.235], [1.407, 6.389, 18.297], [-2.946, 8.587, 18.142], [-0.62, 9.917, 18.119], [-1.066, 2.606, 19.705], [-3.12, 6.202, 19.582], [-5.097, 9.704, 19.531], [1.292, 3.886, 19.534], [-0.803, 7.454, 19.671], [-2.769, 11.103, 19.458]]}, "structure_relaxed_in_r2scan": {"lattice_angstrom": [[4.659, 2.69, 0.0], [-6.212, 10.759, 0.0], [4.024, -3.336, 36.587]], "species": ["Au", "Au", "Au", "Au", "Au", "Cu", "Au", "Cu", "Cu", "Au", "Cu", "Au", "Au", "Au", "Au", "Au", "Au", "Au", "Au", "Al", "Al", "Al", "Al", "Al", "Al", "Al", "Al", "N", "N", "N", "N", "N", "N", "N", "N", "Al", "Al", "Al", "Al", "Al", "Al", "Al", "Al", "N", "N", "N", "N", "N", "N", "N", "N", "Al", "Al", "Al", "Al", "Al", "Al", "Al", "Al", "N", "N", "N", "N", "N", "N", "N", "N", "Al", "Al", "Al", "Al", "Al", "Al", "Al", "Al", "N", "N", "N", "N", "N", "N", "N", "N", "Al", "Al", "Al", "Al", "Al", "Al", "Al", "Al", "N", "N", "N", "N", "N", "N", "N", "N", "Al", "Al", "Al", "Al", "Al", "Al", "Al", "Al", "N", "N", "N", "N", "N", "N", "N", "N", "Al", "Al", "Al", "Al", "Al", "Al", "Al", "Al", "N", "N", "N", "N", "N", "N", "N", "N", "Al", "Al", "Al", "Al", "Al", "Al", "Al", "Al", "N", "N", "N", "N", "N", "N", "N", "N", "Al", "Al", "Al", "Al", "Al", "Al", "Al", "Al", "N", "N", "N", "N", "N", "N", "N", "N", "Cu", "Cu", "Cu", "Au", "Au", "Au", "Au", "Au", "Au", "Au", "Au", "Cu", "Cu", "Cu", "Au", "Au", "Au", "Au", "Au", "Au", "Cu", "Cu", "Cu", "Au", "Au", "Au", "Au", "Au", "Au", "Au", "Au", "Au", "Cu", "Cu", "Cu", "Au", "Au", "Au"], "cartesian_positions_angstrom": [[-2.767, 4.702, -15.768], [-0.302, 10.956, -15.536], [1.614, 2.555, -15.589], [-0.549, 6.259, -15.579], [-0.747, 1.202, -15.533], [-2.276, 8.49, -14.947], [-3.034, 10.949, -14.836], [1.714, 5.074, -14.603], [-0.579, 3.779, -14.549], [0.144, 8.632, -14.023], [1.053, 0.76, -13.534], [-4.456, 9.128, -12.747], [-0.082, 5.766, -12.745], [-2.455, 4.467, -12.666], [1.316, 3.205, -12.714], [-1.109, 2.005, -12.67], [-2.45, 12.656, -12.57], [-2.454, 7.224, -12.556], [-1.802, 9.927, -12.491], [-0.024, 10.764, -10.299], [-3.073, 10.729, -10.284], [-1.585, 13.418, -10.256], [-3.061, 5.38, -10.285], [-1.585, 8.085, -10.264], [1.561, 2.696, -10.264], [0.005, 5.397, -10.232], [-1.537, 2.684, -10.236], [-4.66, 11.633, -9.745], [0.014, 8.95, -9.732], [0.005, 3.599, -9.66], [1.571, 6.274, -9.655], [-3.136, 8.955, -9.635], [-1.555, 11.644, -9.622], [3.108, 3.584, -9.629], [-1.539, 6.291, -9.636], [-4.657, 11.645, -7.784], [0.005, 8.962, -7.781], [-3.116, 8.962, -7.738], [-1.553, 11.647, -7.73], [1.56, 6.279, -7.741], [0.004, 3.589, -7.745], [-1.549, 6.283, -7.736], [3.11, 3.584, -7.731], [1.553, 2.676, -7.187], [-1.547, 8.078, -7.18], [-3.107, 5.383, -7.179], [-3.116, 10.758, -7.175], [-6.203, 10.758, -7.177], [-0.002, 10.743, -7.171], [-1.548, 2.692, -7.169], [0.006, 5.381, -7.17], [-4.659, 8.062, -5.263], [-3.111, 10.759, -5.265], [1.551, 8.072, -5.266], [-1.55, 8.073, -5.267], [3.108, 5.38, -5.26], [0.002, 5.38, -5.261], [0.005, -0.0, -5.265], [1.553, 2.682, -5.269], [-1.553, 11.654, -4.694], [1.553, 0.896, -4.686], [0.001, 8.963, -4.685], [-3.106, 8.965, -4.693], [1.555, 6.278, -4.69], [-1.553, 6.278, -4.694], [3.106, 3.584, -4.695], [0.004, 3.585, -4.691], [-1.553, 11.656, -2.781], [1.553, 0.897, -2.781], [0.0, 8.966, -2.781], [-3.106, 8.966, -2.781], [1.553, 6.276, -2.781], [-1.553, 6.276, -2.781], [3.106, 3.586, -2.781], [0.0, 3.586, -2.781], [-4.659, 8.069, -2.193], [-3.106, 10.759, -2.193], [1.553, 8.069, -2.193], [-1.553, 8.069, -2.193], [3.106, 5.38, -2.193], [0.0, 5.38, -2.193], [0.0, 0.0, -2.193], [1.553, 2.69, -2.193], [-4.659, 8.069, -0.294], [-3.106, 10.759, -0.294], [1.553, 8.069, -0.294], [-1.553, 8.069, -0.294], [3.106, 5.38, -0.294], [0.0, 5.38, -0.294], [0.0, 0.0, -0.294], [1.553, 2.69, -0.294], [-1.553, 11.656, 0.294], [1.553, 0.897, 0.294], [0.0, 8.966, 0.294], [-3.106, 8.966, 0.294], [1.553, 6.276, 0.294], [-1.553, 6.276, 0.294], [3.106, 3.586, 0.294], [0.0, 3.586, 0.294], [-1.553, 11.656, 2.193], [1.553, 0.897, 2.193], [0.0, 8.966, 2.193], [-3.106, 8.966, 2.193], [1.553, 6.276, 2.193], [-1.553, 6.276, 2.193], [3.106, 3.586, 2.193], [0.0, 3.586, 2.193], [-4.659, 8.069, 2.781], [-3.106, 10.759, 2.781], [1.553, 8.069, 2.781], [-1.553, 8.069, 2.781], [3.106, 5.38, 2.781], [0.0, 5.38, 2.781], [0.0, 0.0, 2.781], [1.553, 2.69, 2.781], [-4.658, 8.069, 4.692], [-3.103, 10.759, 4.684], [1.551, 8.072, 4.687], [-1.552, 8.068, 4.688], [3.104, 5.383, 4.685], [-0.004, 5.381, 4.689], [0.001, -0.0, 4.687], [1.551, 2.692, 4.684], [-1.554, 11.655, 5.266], [1.557, 0.898, 5.257], [-0.002, 8.963, 5.272], [-3.102, 8.966, 5.266], [1.55, 6.28, 5.262], [-1.557, 6.276, 5.276], [3.104, 3.589, 5.254], [-0.002, 3.588, 5.267], [3.101, 3.59, 7.154], [1.56, 0.899, 7.16], [-3.098, 8.968, 7.174], [-0.003, 8.961, 7.183], [1.545, 6.284, 7.166], [-1.554, 11.656, 7.176], [-1.558, 6.276, 7.189], [-0.004, 3.588, 7.177], [0.001, 0.013, 7.718], [-4.651, 8.071, 7.732], [0.003, 5.384, 7.752], [1.554, 2.69, 7.738], [3.09, 5.38, 7.736], [-3.109, 10.758, 7.76], [1.547, 8.068, 7.775], [-1.554, 8.066, 7.778], [-6.21, 10.774, 9.615], [-4.653, 8.083, 9.631], [0.002, 5.375, 9.664], [3.086, 5.378, 9.641], [1.548, 2.692, 9.653], [1.548, 8.075, 9.702], [-1.551, 8.053, 9.709], [-3.097, 10.766, 9.69], [-1.543, 11.677, 10.127], [-0.013, 3.577, 10.144], [3.107, 3.582, 10.161], [-0.008, 8.991, 10.19], [-1.546, 6.256, 10.228], [-3.104, 8.966, 10.214], [1.549, 0.905, 10.189], [1.548, 6.277, 10.232], [-1.202, 11.974, 11.972], [-0.337, 3.333, 11.994], [-1.394, 5.709, 12.061], [-0.234, 9.433, 12.294], [3.282, 3.386, 12.317], [1.427, 1.083, 12.357], [-3.09, 8.887, 12.392], [1.575, 6.341, 12.425], [-2.597, 11.167, 13.944], [1.14, 3.929, 13.93], [-0.804, 7.334, 13.895], [-3.044, 5.965, 13.951], [-1.152, 2.601, 14.144], [-4.952, 9.789, 14.123], [3.518, 2.858, 15.163], [1.207, 1.453, 15.145], [1.373, 6.34, 15.326], [-0.957, 4.991, 15.317], [-0.479, 9.896, 15.106], [-2.858, 8.609, 15.232], [1.294, 3.908, 16.722], [-0.759, 7.452, 16.773], [-2.838, 11.036, 16.665], [-1.06, 2.583, 16.841], [-3.095, 6.114, 16.739], [-5.176, 9.678, 16.719], [1.222, 1.437, 17.974], [3.534, 2.805, 18.082], [-0.919, 5.044, 18.203], [1.415, 6.393, 18.282], [-2.957, 8.571, 18.112], [-0.624, 9.89, 18.061], [-1.095, 2.589, 19.695], [-3.119, 6.2, 19.545], [-5.098, 9.707, 19.474], [1.267, 3.868, 19.492], [-0.792, 7.45, 19.642], [-2.758, 11.09, 19.41]]}}, {"contact_face": "(111)", "contact_strains_percent": [-5.1, -5.1], "area_angstrom2": 25.1, "formula": "Al27Au16Cu7N27", "electron_barrier_eV": 4.7, "hole_barrier_eV": 0.9, "interface_energy_J_per_m2": 1.49, "rough_electron_barrier_at_the_opposite_face_eV": 2.11, "k_mesh": [6, 6, 1], "largest_force_eV_per_angstrom": 0.072, "relaxation_settled": true, "thickest_mixed_layer_angstrom": 0.0, "contact_atoms": 23, "contact_atoms_over_3.6_angstrom_from_the_semiconductors": 16, "structure_from_the_learned_potential": {"lattice_angstrom": [[4.659, 2.69, 0.0], [-4.659, 2.69, 0.0], [-1.45, 0.106, 37.244]], "species": ["Cu", "Au", "Au", "Au", "Cu", "Au", "Au", "Au", "Al", "Al", "Al", "N", "N", "N", "Al", "Al", "Al", "N", "N", "N", "Al", "Al", "Al", "N", "N", "N", "Al", "Al", "Al", "N", "N", "N", "Al", "Al", "Al", "N", "N", "N", "Al", "Al", "Al", "N", "N", "N", "Al", "Al", "Al", "N", "N", "N", "Al", "Al", "Al", "N", "N", "N", "Al", "Al", "Al", "N", "N", "N", "Cu", "Cu", "Au", "Au", "Au", "Au", "Cu", "Cu", "Au", "Au", "Au", "Cu", "Au", "Au", "Au"], "cartesian_positions_angstrom": [[-0.015, 3.599, -15.424], [-2.362, 2.239, -15.292], [-0.021, 0.925, -15.3], [2.328, 2.246, -15.285], [1.539, 0.903, -12.97], [-0.806, 2.26, -12.711], [1.538, 3.57, -12.708], [3.892, 2.255, -12.707], [-0.013, 5.367, -10.257], [1.552, 2.708, -10.258], [-1.536, 2.682, -10.255], [1.554, 0.897, -9.719], [-1.551, 0.896, -9.65], [0.001, 3.585, -9.644], [1.553, 0.897, -7.754], [-1.553, 0.897, -7.73], [0.001, 3.586, -7.728], [-1.558, 2.692, -7.181], [1.554, 2.683, -7.181], [0.005, 0.003, -7.181], [-1.555, 2.691, -5.261], [0.003, 0.002, -5.261], [1.554, 2.686, -5.261], [1.553, 0.895, -4.687], [-1.553, 0.896, -4.694], [0.001, 3.586, -4.694], [1.553, 0.897, -2.781], [-1.553, 0.897, -2.781], [0.0, 3.586, -2.781], [-1.553, 2.69, -2.193], [0.0, 0.0, -2.193], [1.553, 2.69, -2.193], [-1.553, 2.69, -0.294], [0.0, 0.0, -0.294], [1.553, 2.69, -0.294], [1.553, 0.897, 0.294], [-1.553, 0.897, 0.294], [0.0, 3.586, 0.294], [1.553, 0.897, 2.193], [-1.553, 0.897, 2.193], [0.0, 3.586, 2.193], [-1.553, 2.69, 2.781], [0.0, 0.0, 2.781], [1.553, 2.69, 2.781], [-1.553, 2.69, 4.691], [0.003, 0.0, 4.691], [1.554, 2.689, 4.687], [1.554, 0.898, 5.272], [-1.554, 0.895, 5.265], [0.002, 3.584, 5.266], [3.104, 3.584, 7.175], [0.004, 3.583, 7.177], [1.553, 0.901, 7.186], [-0.002, 5.376, 7.741], [-1.551, 2.687, 7.742], [1.554, 2.694, 7.767], [-0.007, 5.372, 9.655], [-1.543, 2.68, 9.657], [1.555, 2.699, 9.705], [-3.104, 3.578, 10.143], [-0.008, 3.587, 10.2], [-1.542, 0.897, 10.206], [-0.274, 3.717, 12.086], [-1.278, 0.998, 12.095], [-3.118, 3.376, 12.298], [1.557, 3.649, 14.029], [-0.811, 2.368, 14.346], [3.928, 2.376, 14.36], [1.535, 1.064, 14.79], [0.026, 1.027, 16.957], [2.362, 2.383, 16.932], [-2.309, 2.363, 16.94], [0.039, 3.707, 16.866], [1.651, 3.716, 19.433], [-0.671, 2.369, 19.415], [3.984, 2.372, 19.407], [1.654, 1.023, 19.456]]}, "structure_relaxed_in_r2scan": {"lattice_angstrom": [[4.659, 2.69, 0.0], [-4.659, 2.69, 0.0], [-1.594, 0.136, 37.158]], "species": ["Cu", "Au", "Au", "Au", "Cu", "Au", "Au", "Au", "Al", "Al", "Al", "N", "N", "N", "Al", "Al", "Al", "N", "N", "N", "Al", "Al", "Al", "N", "N", "N", "Al", "Al", "Al", "N", "N", "N", "Al", "Al", "Al", "N", "N", "N", "Al", "Al", "Al", "N", "N", "N", "Al", "Al", "Al", "N", "N", "N", "Al", "Al", "Al", "N", "N", "N", "Al", "Al", "Al", "N", "N", "N", "Cu", "Cu", "Au", "Au", "Au", "Au", "Cu", "Cu", "Au", "Au", "Au", "Cu", "Au", "Au", "Au"], "cartesian_positions_angstrom": [[0.024, 3.591, -15.441], [-2.323, 2.233, -15.292], [0.008, 0.912, -15.304], [2.359, 2.238, -15.266], [1.491, 0.899, -12.976], [-0.871, 2.272, -12.687], [1.489, 3.546, -12.7], [3.86, 2.268, -12.665], [-0.024, 5.367, -10.257], [1.55, 2.717, -10.264], [-1.533, 2.683, -10.256], [1.549, 0.9, -9.726], [-1.556, 0.899, -9.637], [-0.0, 3.588, -9.632], [1.551, 0.898, -7.772], [-1.555, 0.898, -7.735], [-0.0, 3.587, -7.733], [-1.561, 2.695, -7.177], [1.552, 2.683, -7.176], [0.005, 0.006, -7.177], [-1.557, 2.692, -5.264], [0.003, 0.003, -5.264], [1.553, 2.686, -5.263], [1.552, 0.897, -4.688], [-1.554, 0.897, -4.695], [-0.0, 3.587, -4.696], [1.553, 0.897, -2.781], [-1.553, 0.897, -2.781], [0.0, 3.586, -2.781], [-1.553, 2.69, -2.193], [0.0, 0.0, -2.193], [1.553, 2.69, -2.193], [-1.553, 2.69, -0.294], [0.0, 0.0, -0.294], [1.553, 2.69, -0.294], [1.553, 0.897, 0.294], [-1.553, 0.897, 0.294], [0.0, 3.586, 0.294], [1.553, 0.897, 2.193], [-1.553, 0.897, 2.193], [0.0, 3.586, 2.193], [-1.553, 2.69, 2.781], [0.0, 0.0, 2.781], [1.553, 2.69, 2.781], [-1.552, 2.688, 4.692], [0.001, -0.001, 4.693], [1.554, 2.689, 4.687], [1.554, 0.898, 5.266], [-1.554, 0.894, 5.266], [0.003, 3.584, 5.266], [3.104, 3.581, 7.176], [0.005, 3.581, 7.176], [1.555, 0.899, 7.179], [0.002, 5.376, 7.741], [-1.551, 2.686, 7.742], [1.555, 2.69, 7.771], [-0.006, 5.373, 9.649], [-1.542, 2.683, 9.65], [1.556, 2.701, 9.708], [-3.103, 3.581, 10.164], [-0.009, 3.589, 10.205], [-1.539, 0.899, 10.209], [-0.29, 3.71, 12.093], [-1.235, 1.021, 12.094], [-3.11, 3.213, 12.276], [1.573, 3.617, 13.998], [-0.813, 2.381, 14.352], [3.964, 2.389, 14.355], [1.55, 1.062, 14.77], [0.061, 1.037, 16.916], [2.397, 2.392, 16.889], [-2.278, 2.378, 16.92], [0.079, 3.715, 16.846], [1.617, 3.737, 19.374], [-0.704, 2.392, 19.366], [3.953, 2.396, 19.344], [1.622, 1.051, 19.404]]}}], "run_times": ["structure search with the learned potential PET-MAD, 3 runs (77 to 241 atoms): 452 to 786 s each on 16 vCPUs (AMD EPYC, Intel Xeon).", "r²SCAN relaxation in our DFT code, 3 runs (77 to 241 atoms): 130 to 1,092 s each on 16 vCPUs (Intel Xeon).", "r²SCAN single point in our DFT code (241 atoms): 6,356 s on 16 vCPUs (Intel Xeon).", "r²SCAN single point in our DFT code, 2 runs (77 to 201 atoms): 97 to 496 s each on 16 vCPUs (Intel Xeon)."]}